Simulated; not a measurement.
{"formula": "Pt9Cu3B5", "space_group": "P-62m", "property": "Seebeck coefficient against doping and temperature", "of": {"carriers": "electrons"}, "method": {"name": "Boltzmann equation at a constant relaxation time, on r²SCAN's bands with spin–orbit coupling", "program": "The DFT code and BoltzTraP2 26.3.1", "known_error": "In our tests on six undoped semimetals at 300 K, it had the wrong sign in four, and missed the measured coefficients by 9 to 177 μV/K. In later tests with the DFT code on ScAs and WSi₂, whose bands overlap by over 1 eV, it had the right signs, and missed their small coefficients by up to 7 μV/K. Our only test on a doped crystal whose bands overlap by over 0.1 eV in r²SCAN was Cu₃SbSe₄, which is really a semiconductor, and there it missed measured coefficients by up to 340 μV/K."}, "notes": ["Each mass is that of one parabolic band with as many electrons and the same conductivity or Seebeck coefficient. Those are of the electrons alone, and count the undoped crystal's own among them.", "The values without an axis are for grains of all orientations side by side.", "While one sign of carrier conducts, the coefficient depends on how the relaxation time changes with energy, and not on its length. The second set of values has scattering in proportion to the density of states, which in doped crystals missed measurements by more, nearly always falling short, and sometimes had the wrong sign. Among undoped semimetals it had the measured sign in CoSi, NbP, NbAs, TaAs and ScAs, but on r²SCAN's bands not in Fe₂VAl.", "Doping only moves the Fermi level in the static crystal's bands, which is crude at 10²¹ per cm³. Phonon drag and polarons are left out, and whether the crystal can be so doped or so heated isn't calculated."], "caution": "Some of these results are doubtful; see the notes after them.", "values": {"net_doping_per_cm3": [1e+18, 1e+19, 1e+20, 1e+21], "seebeck_coefficient_microvolt_per_K": {"300 K": [-12, -12, -12, -13], "600 K": [-21, -21, -21, -21], "900 K": [-26, -26, -26, -25]}, "seebeck_coefficient_with_scattering_by_density_of_states_microvolt_per_K": {"300 K": [-16, -16, -15, -10], "600 K": [-26, -26, -25, -19], "900 K": [-32, -32, -31, -25]}, "seebeck_coefficient_by_axis_microvolt_per_K": {"a": {"300 K": [-11, -11, -11, -13], "600 K": [-22, -22, -23, -25], "900 K": [-31, -31, -31, -33]}, "c": {"300 K": [-12, -12, -12, -13], "600 K": [-20, -20, -20, -19], "900 K": [-24, -24, -24, -22]}}, "conductivity_over_relaxation_time_1e18_per_ohm_m_s": {"300 K": [170, 170, 170, 190], "600 K": [180, 180, 180, 190], "900 K": [180, 180, 180, 190]}, "conductivity_over_relaxation_time_by_axis_1e18_per_ohm_m_s": {"a": {"300 K": [66, 66, 66, 72], "600 K": [68, 68, 68, 74], "900 K": [70, 70, 71, 76]}, "c": {"300 K": [390, 390, 390, 430], "600 K": [390, 390, 400, 430], "900 K": [400, 400, 400, 420]}}, "undoped_seebeck_coefficient_microvolt_per_K": {"300 K": -12, "600 K": -21, "900 K": -26}, "undoped_seebeck_coefficient_with_scattering_by_density_of_states_microvolt_per_K": {"300 K": -16, "600 K": -26, "900 K": -32}, "undoped_seebeck_coefficient_by_axis_microvolt_per_K": {"a": {"300 K": -11, "600 K": -22, "900 K": -31}, "c": {"300 K": -12, "600 K": -20, "900 K": -24}}, "undoped_conductivity_over_relaxation_time_1e18_per_ohm_m_s": {"300 K": 170, "600 K": 180, "900 K": 180}, "undoped_conductivity_over_relaxation_time_by_axis_1e18_per_ohm_m_s": {"a": {"300 K": 66, "600 K": 68, "900 K": 70}, "c": {"300 K": 390, "600 K": 390, "900 K": 400}}, "undoped_carriers_of_each_sign_per_cm3": {"300 K": 4.1e+21, "600 K": 4.2e+21, "900 K": 4.3e+21}, "fermi_level_above_the_conduction_band_bottom_eV": {"300 K": [0.81, 0.81, 0.82, 0.87], "600 K": [0.81, 0.81, 0.82, 0.87], "900 K": [0.82, 0.82, 0.82, 0.87]}, "conductivity_mass_in_electron_masses": {"300 K": [1.6, 1.6, 1.6, 1.5], "600 K": [1.5, 1.5, 1.5, 1.4], "900 K": [1.5, 1.5, 1.5, 1.4]}, "seebeck_mass_in_electron_masses": {"300 K": [2.3, 2.3, 2.4, 2.7], "600 K": [2.1, 2.1, 2.2, 2.2], "900 K": [1.9, 1.9, 1.9, 1.9]}, "highest_power_factor_over_relaxation_time_1e10_W_per_m_K2_s": {"300 K": 3.2, "600 K": 8.1, "900 K": 12}, "doping_at_that_power_factor_per_cm3": {"300 K": 1e+21, "600 K": 7e+20, "900 K": 5e+20}, "seebeck_coefficient_at_that_power_factor_microvolt_per_K": {"300 K": -13, "600 K": -21, "900 K": -26}, "overlap_of_these_bands_eV": 2.02}, "structure": {"cell": {"a": 9.046, "c": 2.95}, "sites": [["Pt", "3f", 0.1769, 0, 0], ["Pt", "6k", 0.1955, 0.7338, 0.5], ["Cu", "3f", 0.4574, 0, 0], ["B", "2c", "1/3", "2/3", 0], ["B", "3g", 0.811, 0, 0.5]], "relaxed_in": "r²SCAN", "starting_structure": "a calculated one from the Materials Project"}, "ground_state": {"method": "r²SCAN", "program": "dft", "energy_above_hull_meV_per_atom": 10, "magnetic_order": "none"}, "notes_on_the_results": {"notes": ["The undoped crystal's own electrons and holes change the coefficient by 10 μV/K or more up to 10²¹ per cm³ at 300 K, up to 10²¹ at 600 K and up to 10²¹ at 900 K, and the second set's often at heavier doping and lower temperature too. Those values hang on the overlap, and on giving electrons and holes the same relaxation time. r²SCAN can close a real gap. HSE06 gives these bands no gap.", "The bands have an overlap of 2.02 eV, against an overlap of 2.24 eV without spin–orbit coupling. A narrow gap or an overlap can change much with the method, and these results with it.", "Within 0.3 eV of their bottom, the conduction bands have minima at Γ (one valley).", "BoltzTraP2 interpolated the bands from 632 k-points that symmetry leaves distinct, and misses further points in and around the overlap by about 3 meV.", "If the real crystal has a gap, even HSE06 may leave it too narrow or closed, since the structure was relaxed without one, which can move the bonds that set it.", "The undoped values hang on the overlap, and the coefficient above all on the assumption that electrons and holes have the same relaxation time.", "The highest power factor is sought among the dopings of 10¹⁷ to 10²¹ per cm³ that give the coefficient the carriers' own sign, and leave the Fermi level within 0.5 eV of the overlap. At 300 K it is still rising at one of those limits. At 300, 600 and 900 K its coefficient is under 100 μV/K in size, so the carriers' own conduction of heat would leave a poor thermoelectric."]}, "run_times": {"this_property": ["r²SCAN+SOC single point with band energies, 6 runs (17 atoms, 350 k-points): from 49 s (bands at 28 k-points) to 1.8 min (bands at 126 k-points) on 16 vCPUs (AMD EPYC), summing to 9.1 min.", "BoltzTraP2, band interpolation and Boltzmann transport (17 atoms, 54 bands, 632 irreducible k-points): 38 s on 4 vCPUs (AMD EPYC).", "BoltzTraP2, band interpolation and search for valleys (17 atoms, 54 bands, 632 irreducible k-points): 14 s on 4 vCPUs (AMD EPYC).", "Together these used 2.5 vCPU-hours."]}}